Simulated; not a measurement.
{"formula": "LaYRuPd", "space_group": "F-43m", "property": "plasma frequency and Fermi velocity", "method": {"name": "r²SCAN", "program": "The DFT code and BoltzTraP2 26.3.1", "known_error": "In our tests on 28 metals, its plasma frequencies missed the measured ones by 13% in the median and were mostly too high, most of all in the magnets Fe and FeSn, at 1.7 and 2.6 times the measured."}, "notes": ["BoltzTraP2 interpolated the bands from 511 irreducible k-points. The sums over the Fermi surface are at 300 K, without spin–orbit coupling. The plasma frequency is Drude's, unscreened. All electrons are taken to have one mean free path λ, which isn't calculated. Correlations that make electrons heavier are left out."], "structure": {"cell": {"a": 7.052}, "sites": [["La", "4a", 0, 0, 0], ["Y", "4b", 0.5, 0.5, 0.5], ["Ru", "4c", 0.25, 0.25, 0.25], ["Pd", "4d", 0.75, 0.75, 0.75]], "relaxed_in": "r²SCAN", "starting_structure": "a calculated one from the Alexandria database"}, "values": {"plasma_frequency_eV": 3.54, "rms_fermi_velocity_1e5_m_per_s": 3.93, "resistivity_times_mean_free_path_1e-16_ohm_m2": 17.5}, "ground_state": {"method": "r²SCAN", "program": "dft", "energy_above_hull_meV_per_atom": 115, "magnetic_order": "none"}, "notes_on_the_results": {"notes": ["On their own k-mesh, these sums have 0.68 states per eV and atom at the Fermi level."]}, "run_times": {"this_property": ["r²SCAN single point with band energies, 7 runs (4 atoms, 8×8×8 k-mesh): from 8 s (bands at 45 k-points) to 27 s (bands at 320 k-points) on 4 vCPUs (Intel Xeon), summing to 2.2 min.", "BoltzTraP2, band interpolation and Boltzmann transport, 4 runs (4 atoms, 4 bands): from 6 s (84 irreducible k-points) to 8 s (511 irreducible k-points) on 4 vCPUs (AMD EPYC), summing to 28 s.", "Together these used 11 vCPU-minutes."]}}